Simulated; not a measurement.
{"molecule": "TaOBr", "what": "The cross section and rate for the ionisation of bromooxotantalum by electrons, with its polarisability, in the gas", "formula": "BrOTa", "about": "Each species is calculated as one molecule in vacuum, in its lowest form found. Molecules are chosen to fill series, and some have never been made.", "series": ["The ions of MOBr, in the gas", "The ions of Ta(O)X, in the gas", "The ions of TaOₙBr, in the gas", "The ions of TaOBrₙ, in the gas"], "method": {"structure": "The lowest form found of the neutral, a triplet, from starts that the learned potential OrbMol-v2 proposed. It was relaxed in ωB97X-D3(BJ), in PySCF.", "cross_section": "The binary-encounter-Bethe (BEB) model of Kim and Rudd (Phys. Rev. A 50, 3954), a formula with no fitted constant, on the binding and kinetic energies of Hartree–Fock orbitals from PySCF 2.15.1. Those are in def2-TZVP. The level with the largest share (91%) of the orbital that ωB97X-D3(BJ)'s ion lacks is moved to ωB97M-V's vertical ionisation energy, as is any that lies above that, and the others keep Hartree–Fock's energies, which are often too deep. The rates depend strongly on those levels, so they're rougher than the peak. It's the total over all the ions that a collision gives, but leaves out excitation followed by autoionisation. Orbitals of like energies are listed together. Atoms beyond Ne have that basis uncontracted, and SBKJC core potentials, after Huo and Kim (Chem. Phys. Lett. 319, 576). Ionisation from those cores is left out.", "on_G₀W₀'s_levels": "The same sum, on ωB97X-D3(BJ)'s orbitals in that basis, with their binding energies from PySCF's G₀W₀ (density-fitted, by analytic continuation), and with no level moved. Each estimates a band of the photoelectron spectrum, without spin–orbit coupling, though beyond about 20 eV a real band often breaks up into satellites. Levels that DFT puts deeper than 40 eV only keep DFT's energies, and are marked so. A level's make-up is Löwdin's, in the free atoms' orbitals. Each spin has levels of its own, which only roughly stand for the ion's multiplets.", "dipole_and_polarisability": "ωB97M-V without its VV10 term, in PySCF, with all electrons in x2c-TZVPPall and diffuse functions. The polarisability is the electronic part alone, from the dipole in small static fields."}, "checks_against_measurements": ["On 1 measured peak cross section of a transition metal's compound, BEB on Hartree–Fock's levels is off by 0.30 Å² (2.0%), but that is too few to judge. BEB on G₀W₀'s levels is off by 9.7%.", "The rates, and the cross sections away from the peak, aren't checked.", "On 23 measured first photoelectron bands of transition metals' compounds (mostly closed shells), G₀W₀ is off by a mean of 0.25 eV (2.6%) and at most 0.7 eV, which passes the limit of 5% that was set beforehand. Their deeper levels aren't checked.", "On 16 measured polarisabilities (of hydrides, halides, three metallocenes and OsO4), ωB97M-V is off by a mean of 0.31 Å³ (3.6%), which passes the limit of 6% that was set beforehand, as do its trends. It had no case like this one, so this counts as unchecked."], "doubts": ["Some of these results are doubtful; see the notes after them."], "vertical_ionisation_energy_eV": {"ωB97M-V": 8.11, "PBE0-D3(BJ)": 8.12, "r²SCAN-D4": 8.09, "B2GP-PLYP-D3(BJ)": 7.95, "CCSD(T)": 7.98}, "Hartree–Fock_orbitals_[binding_eV,kinetic_eV,electrons]": [[9.1, 21.0, 1], [9.8, 35.0, 1, "moved to the ionisation energy"], [11.7, 21.5, 2], [11.9, 17.5, 1], [12.4, 21.5, 1], [12.9, 33.1, 1], [13.0, 25.4, 1], [13.2, 48.4, 1], [13.8, 41.6, 1], [14.3, 53.9, 3], [14.7, 60.6, 1], [27.9, 14.2, 2], [32.3, 80.5, 1], [33.3, 82.7, 1], [49.1, 47.4, 2], [51.5, 46.0, 3], [52.2, 45.6, 1], [89.4, 35.8, 2], [559.3, 794.6, 2]], "BEB_cross_section_Å²": {"10 eV": 0.292, "12 eV": 0.742, "15 eV": 2.17, "20 eV": 4.65, "30 eV": 7.51, "50 eV": 9.54, "70 eV": 9.88, "100 eV": 9.49, "200 eV": 7.46, "500 eV": 4.37, "1000 eV": 2.65}, "its_peak": {"eV": 69, "Å²": 9.88}, "BEB_rate_coefficient_for_Maxwellian_electrons_m³_per_s": {"kT = 2 eV": {"value": 4.5e-16, "with_the_methods'_highest_and_lowest_ionisation_energies": [4.4e-16, 4.7e-16]}, "kT = 3 eV": {"value": 3e-15, "with_the_methods'_highest_and_lowest_ionisation_energies": [3e-15, 3.1e-15]}, "kT = 5 eV": {"value": 1.7e-14, "with_the_methods'_highest_and_lowest_ionisation_energies": [1.7e-14, 1.7e-14]}, "kT = 10 eV": {"value": 7.9e-14, "with_the_methods'_highest_and_lowest_ionisation_energies": [7.9e-14, 8e-14]}}, "on_G₀W₀'s_levels": {"G₀W₀_levels_[binding_eV,kinetic_eV,electrons,make-up]": [[8.1, 36.7, 1, "79% Ta 5d"], [8.5, 22.4, 1, "55% Ta 6s, 33% Ta 5d"], [11.0, 25.6, 2, "83% Br 4p"], [11.2, 18.4, 1, "91% Br 4p"], [11.5, 19.9, 1, "80% Br 4p"], [12.1, 32.0, 2, "56% Br 4p, 29% O 2p"], [12.6, 55.7, 4, "70% O 2p, 22% Ta 5d"], [13.0, 42.1, 2, "44% O 2p, 30% Br 4p"], [23.8, 14.6, 2, "92% Br 4s"], [27.6, 83.0, 2, "80% O 2s"], [45.0, 46.9, 2, "100% Ta 5p", "DFT's"], [46.3, 46.0, 4, "96% Ta 5p", "DFT's"], [80.1, 36.3, 2, "98% Ta 5s", "DFT's"], [523.0, 793.9, 2, "100% O 1s", "DFT's"]], "BEB_cross_section_Å²": {"10 eV": 0.369, "12 eV": 0.993, "15 eV": 2.88, "20 eV": 5.56, "30 eV": 8.66, "50 eV": 10.8, "70 eV": 11.1, "100 eV": 10.6, "200 eV": 8.29, "500 eV": 4.83, "1000 eV": 2.92}, "its_peak": {"eV": 67, "Å²": 11.1}, "BEB_rate_coefficient_for_Maxwellian_electrons_m³_per_s": {"kT = 2 eV": 5.8e-16, "kT = 3 eV": 3.8e-15, "kT = 5 eV": 2.1e-14, "kT = 10 eV": 9.2e-14}, "agreement": "Its first level, at 8.11 eV, is 1% above ωB97M-V's vertical ionisation energy without its spin–orbit shift. Its peak is 13% above that on Hartree–Fock's levels, and its rate at kT = 3 eV is 26% above theirs."}, "in_ωB97M-V": {"dipole_moment_D": 3.46, "mean_polarisability_Å³": 11.9}, "atoms_in_ωB97X-D3(BJ)_Å": "Ta 0.000 0.000 0.000; O -0.249 -1.673 0.168; Br 1.959 0.979 1.104", "notes_on_the_results": {"doubts": ["The methods disagree on the spin of TaOBr: the singlet is lower in ωB97M-V, by up to 0.04 eV. The relaxed TaOBr is taken as the triplet in every method."]}, "run_times": ["ωB97X-D3(BJ) relaxations of a neutral species, with its vibrations, and its single points in four functionals and with spin–orbit coupling, and its ions at that structure, its Hartree–Fock orbitals and its dipole in small fields, in PySCF (3 atoms): 1,538 s on 4 vCPUs (AMD EPYC).", "ωB97X-D3(BJ) single points of a neutral and its cation, with the neutral's Hartree–Fock orbitals and G0W0 levels, in PySCF (3 atoms): 30 s on 4 vCPUs (Intel Xeon)."]}